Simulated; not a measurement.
{"formula": "Si2(CN2)N2", "space_group": "Aea2", "property": "point defect", "of": {"defect": "N vacancy", "site": ["N", "8b", 0.0286, 0.0856, 0.0551]}, "method": {"name": "r²SCAN supercell at one k-point, searched from several starting structures in PBEsol, corrected for its size, and set against HSE06's band edges, with the energies of the states that are stable or nearly so from a larger supercell of 168 atoms", "program": "VASP 6.6.1, with our DFT code for the band edges and the permittivity, and pydefect 0.10.1 for the correction", "known_error": "Seven anion vacancies' levels were 0.6 eV from measured ones on average; formation energies were 0.5 eV off for Schottky and Frenkel pairs, nearly all in halides, and a like calculation of neutral oxygen vacancies was 0.8 eV off; those tests had no larger supercell."}, "notes": ["Only the nearest neighbours are listed, so longer bonds may be left out. An element's sites are numbered in the order in which the structure lists them. HSE06 often makes so wide a gap too narrow, by a few tenths of an eV or, in the widest, by over 2 eV, so levels may lie further from one edge or both than is given, and one just inside the true gap may be missed. The edges' error also passes into the formation energies of charged states, and of those with a shallow or localised carrier.", "The remaining notes are on the crystal's structure and ground state.", "The gap in r²SCAN is typically 20 to 30% too narrow, by our tests."], "caution": "Some of these results are doubtful; see the notes after them.", "structure": {"cell": {"a": 5.469, "b": 13.925, "c": 4.85}, "sites": [["Si", "8b", 0.0971, 0.2023, 0], ["C", "4a", 0, 0, 0.0489], ["N", "8b", 0.0286, 0.0856, 0.0551], ["N", "8b", 0.1257, 0.2281, 0.6543]], "relaxed_in": "r²SCAN", "starting_structure": "a calculated one from the Materials Project"}, "values": {"host_band_gap_eV": 5.77, "stable_charges": [1, 0, -1], "further_charges_may_be_stable": true, "transition_levels": [{"charges": "+1/0", "above_valence_band_eV": 2.94, "below_conduction_band_eV": 2.83}, {"charges": "0/-1", "above_valence_band_eV": 3.94, "below_conduction_band_eV": 1.83}], "formation_energy_with_fermi_level_at_valence_band_top_eV": {"+1": 0.86, "0": 3.8, "-1": 7.74}, "formation_energy_with_fermi_level_in_mid_gap_eV": 3.75, "growth_for_these_energies": {"chemical_potentials_from_elements_at_0_K_eV": {"N": 0.0}, "in_equilibrium_with": ["the phases into which the crystal would decompose, in its place", "elemental C", "solid Si₃N₄ from the Materials Project"]}, "unpaired_electrons": {"+1": 0, "0": 1, "-1": 0}, "capture_of_a_carrier": {"charge_before": 0, "captures": "hole", "zero_phonon_line_eV": 2.94, "relaxation_energy_eV": 1.47, "mean_phonon_energy_meV": 69, "huang_rhys_factor": 21.4, "classical_barrier_to_nonradiative_capture_eV": 0.37, "emission_peak_if_radiative_eV": 1.47, "emission_width_at_300_K_eV": 0.8}}, "ground_state": {"method": "r²SCAN", "program": "our DFT code", "energy_above_hull_meV_per_atom": 85, "magnetic_order": "none"}, "notes_on_the_results": {"notes": ["Charges from +3 to −1 were calculated, in a supercell of 84 atoms whose images lie 10.9 Å apart. There, at one mean-value k-point, away from Γ, VASP relaxed 26 defect structures with PBEsol, and then, with r²SCAN, the best at each charge that the defect held. A relaxation stops, often at its first step in the second functional, once it is predicted to gain under 4 meV more in the first or 8 meV in the second, and that gain is counted. One that runs out of steps may have up to 50 meV left. The size correction (after Kumagai and Oba) uses a static permittivity of 4.9 to 8.8 by axis. Each of two sites of N had its own search through the charges. The numbers here are for the site N1, on which the defect costs least in r²SCAN, to within 0.1 eV, in mid-gap.", "Aligned by the mean electrostatic potential, HSE06's valence-band top lies 0.60 eV below r²SCAN's, and its conduction-band bottom 0.24 eV above r²SCAN's, whose gap is 4.93 eV with the supercell's settings. Unless it is said below, a deep level stays put while those edges move, so its depth changes by that edge's shift.", "With r²SCAN, VASP also relaxed the states that are stable or nearly so in a larger supercell, of 168 atoms whose images lie 13.9 Å apart, and corrected them likewise. That changed their energies by +0.04 eV at +1, +0.02 eV at 0 and +0.03 eV at −1. The results include those changes, while the structures, the relaxation that follows a capture and any other state's energy are the first cell's. Counting from the valence-band top, the first cell alone gave (+1/0) at 2.97 eV; (0/−1) at 3.93 eV.", "At a charge of +1, its nearest C (at first 1.20 Å away) moves about 0.45 Å inwards. At a charge of 0, with one unpaired electron and 53% of the atoms' spin on one Si, its nearest C (at first 1.20 Å away) moves about 0.2 Å outwards. At a charge of −1, one C atom nearby moves 1.0 Å, and then has 1 N at 1.20 Å.", "By these energies the crystal can't form from N₂ at 1000 K and 1 bar (−1.03 eV for N), so, of the growths that its competing phases allow, the one that needs the least of that gas is taken, whether or not it is the best. These energies put the crystal 82 meV per atom above its competing phases of other formulas, so it is taken as level with them, which narrows the chemical potentials' range or fixes them.", "At a charge of 0 the defect can capture a hole from the valence-band top, which frees 2.94 eV. The atoms then move, by 4.6 amu^½ Å in mass-weighted distance, and give 1.47 eV to phonons, so the emission peaks at 1.47 eV. Of that relaxation, 0.25 eV is the correction for the cell's size, mostly for the ions' polarisation beyond it. The motion and its forces are only those within the cell. By the forces that set off that motion, the phonons' mean energy is 69 meV, and so the Huang–Rhys factor is 21. That makes the band 0.75 eV wide at half its height in the cold, and 0.80 eV at 300 K. The two states' parabolas cross 0.37 eV up, which is the classical barrier to capture without light. Any error in HSE06's gap passes into these energies. Stiff modes rule the phonons' mean energy, so the Huang–Rhys factor is a lower bound. The hole is taken from its band's edge, though by this method it first traps itself in this crystal, by 0.30 eV, which would lower the zero-phonon line by as much. In our tests in GaN, this method's emission peaks were 0.15 to 0.9 eV too low.", "The levels on the other site are only for information, and are from r²SCAN's energies in the first supercell, counted from HSE06's valence-band top. On N2 it costs 1.76 eV more in mid-gap, and has (+1/0) at 2.53 eV; (0/−1) at 3.13 eV; (−1/−2) at 5.54 eV.", "A separate search, for the crystal's doping limits, found this defect lower in the first supercell, with a formation energy at the valence-band top of 18.36 eV at a charge of −3 and 24.38 eV at −4, though perhaps on another site. So a stable charge or a level may be missing or wrong here.", "No growth is in equilibrium with so unstable a crystal. Its own atoms' chemical potentials are on average 0.08 eV higher than those that are used, and one element's may be several times that, which would shift the formation energies, but not the levels."]}, "run_times": {"this_property": ["Our DFT code, r²SCAN single point (14 atoms, 75 k-points): 8 s on 4 vCPUs (AMD EPYC).", "Our DFT code, HSE06 single point with band energies (14 atoms, 36 k-points, bands at 5 k-points): 26 s on 16 vCPUs (AMD EPYC).", "Our DFT code, r²SCAN single point with band energies (14 atoms, 144 k-points, bands at 4 k-points): 12 s on 4 vCPUs (AMD EPYC).", "Our DFT code, r²SCAN DFPT Γ-point phonons, permittivity and Born charges with their ground state (14 atoms, 75 k-points, 75-point k-mesh for the density and further k-points of its own for the field's response): 12 s on 16 vCPUs (AMD EPYC).", "pydefect, finite-size charge corrections, 30 runs: 2 to 4 s each on 4 vCPUs, summing to 74 s.", "Its runs, timed or not, include those on the perfect crystal, and any on an element, but not those behind its hull of competing phases."]}}